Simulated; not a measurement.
{"series": "Ru(PhEt)* (PhEt is ethylbenzene, C8H10), on the clean faces of conductors", "what_changes": "the face", "about": "These values are gathered from the members' own records, and the series may have further members that aren't given here. A pair of members is compared in the methods that have both. The methods disagree on it if two put it in opposite orders, each by more than any stated margin, and it's otherwise too close to tell if one is within that margin. Signs are counted likewise. A percentage is null where the mean size is within the margin. Agreement between methods doesn't show that they're right.", "quantities": [{"quantity": "the energy of Ru(solid) + 8 CH4(g) → Ru(PhEt)* + 11 H2(g), in eV", "methods_and_checks": ["Plane-wave PAW DFT. rev-vdW-DF2 made the structures and vibrations, from starts that learned potentials proposed, and r²SCAN+rVV10, optB88-vdW and RPBE are single points on those structures. optB88-vdW is close kin to rev-vdW-DF2, so their agreement shows little, and RPBE has no dispersion, so it binds large fragments too weakly. A star marks what is adsorbed. Each fragment is alone in its cell on a clean face, where a film that grows is crowded and rough. Energies are electronic, with no zero-point energy unless they say so. Against 9 binding energies of H, O and small molecules on Ru, Rh and Ir, derived from measurements, the mean absolute error was 0.33 eV (29% of the mean size) in rev-vdW-DF2, 0.49 (43%) in r²SCAN+rVV10, 0.33 (29%) in optB88-vdW and 0.29 (25%) in RPBE. In rev-vdW-DF2, all of them were too strong. RPBE's error is mostly that of NH₃ and two alkanes, which it binds too weakly or not at all. In rev-vdW-DF2, 7 differences between them of over 0.2 eV (0.61 on average) were 25% off, and 100% had the right sign. So rev-vdW-DF2 missed our pass mark (0.2 eV and 25%, with differences under 50% off and 85% right in sign). Trends between faces are barely tested. No measured case had a halogen, a precursor or a large ligand, or was on Mo or a compound. In all 26 whole reactions that were checked against tabulated enthalpies (of metal halides, carbonyls and RuO₄), all four methods put the way from the gaseous precursor to the film too far uphill, by a mean 1.6 to 1.9 eV a molecule (47% to 57% of the mean size). Their spread doesn't show this error, and how it's shared among the steps is unknown."], "members": [{"member": "Ru(0001)", "rev-vdW-DF2": 6.61, "r²SCAN+rVV10": 7.36, "optB88-vdW": 6.48, "RPBE": 8.86}, {"member": "Ru(10-11)", "rev-vdW-DF2": 5.93, "r²SCAN+rVV10": 6.65, "optB88-vdW": 5.83, "RPBE": 8.25}, {"member": "Ru(10-15)", "note": "It has a ring that lies on the slab, and holds its Ru by only one carbon, so it's well on the way to splitting.", "rev-vdW-DF2": 4.98, "r²SCAN+rVV10": 5.56, "optB88-vdW": 5.05, "RPBE": 7.93}], "agreement": {"margin": 0.05, "all methods but RPBE": {"on_each_member's_sign": {"agree": 3, "disagree": 0}, "on_each_pair's_order": {"agree": 3, "disagree": 0}}, "all methods": {"on_each_member's_sign": {"agree": 3, "disagree": 0}, "on_each_pair's_order": {"agree": 3, "disagree": 0}}, "r²SCAN+rVV10 against rev-vdW-DF2": {"on_each_member's_sign": {"agree": 3, "disagree": 0}, "on_each_pair's_order": {"agree": 3, "disagree": 0}, "mean_difference": 0.683, "mean_absolute_difference_as_percent_of_the_mean_size": 11.7, "mean_absolute_difference_in_changes_between_members_as_percent_of_their_mean_size": 10.4}, "optB88-vdW against rev-vdW-DF2": {"on_each_member's_sign": {"agree": 3, "disagree": 0}, "on_each_pair's_order": {"agree": 3, "disagree": 0}, "mean_difference": -0.0533, "mean_absolute_difference_as_percent_of_the_mean_size": 1.7, "mean_absolute_difference_in_changes_between_members_as_percent_of_their_mean_size": 12.3}, "RPBE against rev-vdW-DF2": {"on_each_member's_sign": {"agree": 3, "disagree": 0}, "on_each_pair's_order": {"agree": 3, "disagree": 0}, "mean_difference": 2.51, "mean_absolute_difference_as_percent_of_the_mean_size": 42.9, "mean_absolute_difference_in_changes_between_members_as_percent_of_their_mean_size": 42.9}}}]}